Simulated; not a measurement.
{"formula": "CsBaMn2I8", "space_group": "P-3", "property": "magnetic ground state among collinear orders", "method": {"name": "r²SCAN+U+rVV10 (U = 1.7 eV on Mn)", "program": "dft", "known_error": "On oxides and halides with a U in our tests, it told rightly whether a magnet has a net moment or is an antiferromagnet in 158 of 184, missed measured ordered moments by 0.3 μB on average, and gave an order to 10 of 11 that really have none. Its competing phases and elements may have used any of our builds. Put on one zero, their energies agreed within 0.13 meV per atom in nine of ten, but about one magnetic run in fifty ended in another state."}, "notes": ["The moments are spins alone, and a site's is that within a sphere whose radius is about 0.4 of its atom's shortest bond.", "A label such as I1 counts that element's sites, in the structure's order.", "The values with spin–orbit coupling rest on a further run, with no atom moved and the spins started along c. All the others leave it out.", "The polarisation is averaged over about 0.1 eV."], "caution": "Some of these results are doubtful; see the notes after them.", "structure": {"cell": {"a": 7.417, "c": 11.46}, "sites": [["Cs", "1a", 0, 0, 0], ["Ba", "1b", 0, 0, 0.5], ["Mn", "2d", "1/3", "2/3", 0.2284], ["I", "2d", "1/3", "2/3", -0.0038], ["I", "6g", 0.0205, 0.3541, 0.6979]], "relaxed_in": "r²SCAN+U+rVV10 (U = 1.7 eV on Mn)", "starting_structure": "a calculated one from the Alexandria database"}, "values": {"magnetic_order": "ferromagnetic", "kind_of_order_is_decided_in_this_method": false, "net_moment_μB_per_formula_unit": 9.0, "magnetisation_T": 0.19, "site_moments_μB": {"Mn": 4.42, "I1": -0.09, "I2": -0.03}, "spin_polarisation_at_fermi_level_percent": 100, "whole_band_gap_of_the_insulating_spin_eV": 3.92, "with_spin_orbit": {"sizes_of_spin_moments_μB": {"Mn": 4.42}, "net_spin_moment_μB_per_formula_unit": 9.06}, "without_it_on_the_same_k_points": {"sizes_of_spin_moments_μB": {"Mn": 4.42}, "net_spin_moment_μB_per_formula_unit": 9.0}, "list_of_orders": [{"order": "parallel spins", "energy_meV_per_magnetic_atom": 0}, {"order": "spins opposed in none of the Mn–Mn pairs at 6.76 Å and all at 7.56 Å", "energy_meV_per_magnetic_atom": 0.8}, {"order": "spins opposed in 1/6 of the Mn–Mn pairs at 6.76 Å and 1/3 at 7.56 Å", "energy_meV_per_magnetic_atom": 22}, {"order": "spins opposed in all of the Mn–Mn pairs at 6.76 Å and none at 7.56 Å", "energy_meV_per_magnetic_atom": 35}]}, "ground_state": {"method": "r²SCAN+U+rVV10", "program": "dft", "energy_above_hull_meV_per_atom": 129}, "notes_on_the_results": {"notes": ["By their coarse meshes of k-points, the list's energies can be several meV off.", "The magnetic order is undecided, since the lowest states are too close to rank with confidence. One of them has opposed spins and no net moment, and the values are for another.", "This is the lowest state found from 11 collinear starts. The list's distances and energies, per Mn, are from rougher runs with fewer k-points, on the structure relaxed from parallel spins. With the full k-points, and relaxed only where that promised a gain, the best other state lies 1.4 meV per Mn higher. The list leaves out further states, from +35 up.", "The Mn ions lie on a symmetry axis and, by a rough count from the net moment, may have their d level partly filled. Uniform strains that split it led to no clearly lower state, but no run started from a Jahn–Teller distortion that alternates from ion to ion. So r²SCAN+U+rVV10 could have missed a gap that needs such a distortion, or an order of the orbitals or charges.", "The electrons with a U may settle in several states, and this is the lowest that a search found in this cell.", "The ground state's Fermi level lies about 0.2 eV below a gap of about 3.3 eV, with 1 hole between them for every 12 atoms. It is a half-metal, with its gap in the minority spin.", "The crystal comes out as a metal with its U, which suits insulators: a U favours moments, and an order of charges or orbitals that would open a gap can be missed."]}}